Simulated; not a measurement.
{"formula": "Ba5La3Te8", "space_group": "R-3m", "property": "Bader charges", "method": {"name": "r²SCAN+rVV10, with Bader's analysis of the density", "program": "our DFT code", "known_error": "In our tests on over 100 crystals, our DFT code's and VASP's mean charges of an element differed by 0.01 e in the median, and by about 0.3 e at most, in perchlorates, where our DFT code's match a calculation with all the electrons."}, "notes": ["A Bader charge is not an oxidation state: in a salt it's usually smaller, and in an alloy it also counts how the atoms share the space.", "Our own script averages the atoms' charges, and gives any maximum of the density on a bond between two like atoms of a non-metal or metalloid to those atoms.", "Electrons between the atoms, as in an electride, count as an atom's unless the density has a maximum there.", "The values leave out spin–orbit coupling."], "values": {"mean_charges_e": {"Ba": 1.32, "La": 1.63, "Te": -1.43}, "mean_basin_volumes_Å3": {"Ba": 29.2, "La": 25.5, "Te": 49.8}}, "structure": {"cell": {"a": 9.535, "c": 23.676}, "sites": [["Ba", "3a", 0, 0, 0], ["Ba", "3b", 0, 0, 0.5], ["Ba", "9d", 0.5, 0, 0.5], ["La", "9e", 0.5, 0, 0], ["Te", "6c", 0, 0, 0.2567], ["Te", "18h", 0.1616, 0.8384, 0.5884]], "relaxed_in": "r²SCAN+rVV10", "starting_structure": "a calculated one from the Alexandria database"}, "ground_state": {"method": "r²SCAN+rVV10", "program": "our DFT code", "energy_above_hull_meV_per_atom": 33, "magnetic_order": "none"}, "run_times": {"this_property": ["Our DFT code, r²SCAN+rVV10 single point with Bader charges (16 atoms, 196 k-points): 24 s on 16 vCPUs (AMD EPYC)."]}}